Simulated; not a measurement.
{"formula": "SrAuIn4", "space_group": "Cmcm", "property": "Mössbauer parameters", "of": {"nucleus": "197Au"}, "method": {"name": "r²SCAN", "program": "dft", "known_error": "Those of linear gold(I) were 11 to 38% too small, and those of square-planar gold(III) up to 1.9 mm/s off, most of all where the measured one is near zero."}, "notes": ["Spin–orbit coupling is left out, which can move the gradients at and beside Au and In. In our tests it moved some heavy elements' by next to nothing, and Bi's in Bi₂Se₃ by over half.", "The line was fitted to shifts from −1.47 to +2.45 mm/s, so one outside that range may be further off."], "values": {"sites": {"Au": {"isomer_shift_mm_per_s": null, "quadrupole_splitting_mm_per_s": 0.3, "Vzz_1e21_V_per_m2": 2.68, "asymmetry": 0.49, "Vzz_axis": "along c"}}}, "structure": {"cell": {"a": 4.64, "b": 17.241, "c": 7.688}, "sites": [["Sr", "4c", 0, 0.3746, 0.25], ["Au", "4c", 0, 0.7261, 0.25], ["In", "4a", 0, 0, 0], ["In", "4c", 0, 0.5643, 0.25], ["In", "8f", 0, 0.18, 0.0512]], "relaxed_in": "r²SCAN", "starting_structure": "a calculated one from the Alexandria database"}, "ground_state": {"method": "r²SCAN", "program": "dft", "energy_above_hull_meV_per_atom": 12, "magnetic_order": "none"}, "notes_on_the_results": {"notes": ["The parameters are for atoms at rest. Velocities are for the γ ray of 77.3 keV. The splitting has the sign of eQVzz, for the ground level's tabulated quadrupole moment Q of +547 mb (Stone, IAEA, INDC(NDS)-0833, 2021).", "At Au the isomer shift comes out as +3.35 mm/s.", "By Löwdin's projections in the DFT code, Au's d orbitals hold 9.60 electrons, and dxy + dx²−y² − (dxz + dyz)/2 − dz² is −0.01, with z along the axis of Vzz. These counts move charge from anions to cations, so they compare only between sites with like neighbours, and to about 0.03 electron. A positive imbalance makes Vzz more positive, but uneven p orbitals, which aren't counted, often outweigh it.", "The isomer shift is against a source in Pt, from the density at the nucleus by a straight line that is fitted to the measured shifts of 12 sites. It misses those by nearly a fifth of their range, so the shift isn't given as a value."]}, "run_times": {"this_property": ["r²SCAN single point with electric field gradients (12 atoms, 648 k-points): 35 s on 4 vCPUs (Intel Xeon).", "r²SCAN single point with electric field gradients on a coarser k-mesh as a check (12 atoms, 360 k-points): 76 s on 4 vCPUs (Intel Xeon).", "r²SCAN single point (12 atoms, 360 k-points): 21 s on 16 vCPUs (AMD EPYC).", "Together these used 13 vCPU-minutes."]}}